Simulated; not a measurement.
{"formula": "VNi2Pt8", "space_group": "C2/m", "property": "magnetocrystalline anisotropy and orbital moments", "method": {"name": "r²SCAN with spin–orbit coupling, in the projected form, by second variation, summed by tetrahedra, without the spins' canting", "program": "dft", "known_error": "On 20 ferromagnetic metals in our tests, given their measured structures and orders, it had the measured easy direction for 16 and the anisotropy constant within a factor of two for 10, but another order can reverse its sign. r²SCAN has no unique form for spins that can tilt. On 60 random magnets with small cells, in the DFT code but with smearing, older PAW data and coarser k-meshes, the spin–orbit part in its multicollinear form, which we trust less, differed from the projected form's by a median of 21%, and had the other sign for 6."}, "notes": ["In the calculated order, spins are parallel out to 2.77 Å, and opposed in all of the Ni–V pairs at 3.85 Å and in none of the Ni–Ni pairs at 3.89 Å. The real crystal's pattern can be another.", "With so heavy an element, second variation can be a third off a self-consistent result.", "The anisotropy is for 0 K, and includes the dipolar energy. We haven't tested the orbital moments against measurements.", "An element's sites are numbered as they come in the structure.", "The remaining notes are on the crystal's structure and ground state.", "r²SCAN can give a metal moments that are too large, or that the real one lacks, and can choose the wrong order."], "structure": {"cell": {"a": 13.822, "b": 3.89, "c": 6.132, "beta": 106.24}, "sites": [["V", "2a", 0, 0, 0], ["Ni", "4i", 0.2761, 0, 0.366], ["Pt", "4i", 0.0977, 0, 0.4488], ["Pt", "4i", 0.1815, 0, 0.9174], ["Pt", "4i", 0.3633, 0, 0.8143], ["Pt", "4i", 0.4527, 0, 0.2721]], "relaxed_in": "r²SCAN", "starting_structure": "a calculated one from the Alexandria database"}, "values": {"anisotropy_constant_MJ_per_m3": 0.56, "anisotropy_energy_meV_per_magnetic_atom": 0.18, "easy_axis": "b", "hard_axis": "[−0.47 0 1]", "direction_is_clear_of_the_k_point_error": true, "spin_magnetisation_T": 0.14, "orbital_moments_μB": {"spins along b": {"V": 0.064, "Ni": 0.02, "Pt1": 0.058, "Pt2": 0.047, "Pt3": 0.054, "Pt4": 0.043}, "spins along [0.43 0 1]": {"V": 0.084, "Ni": 0.026, "Pt1": 0.052, "Pt2": 0.049, "Pt3": 0.053, "Pt4": 0.053}}}, "ground_state": {"method": "r²SCAN", "program": "dft", "energy_above_hull_meV_per_atom": 32, "magnetic_order": "ferrimagnetic"}, "notes_on_the_results": {"notes": ["Spin–orbit coupling is added to the collinear state by second variation. In r²SCAN the spin moments within atomic spheres are V −1.32, Ni 1.00, Pt1 0.23, Pt2 0.17, Pt3 0.19, Pt4 0.18 μB. The magnetic atoms are taken to be those of V and Ni.", "The easiest direction is b. Spins along [0.43 0 1] cost 0.185 meV per magnetic atom more, and along [−0.47 0 1], the hardest, 0.339. The barrier between the first two is K = 0.56 MJ/m³, to within about 0.12 from the k-points and how they are summed.", "In meV per magnetic atom, the energy along [0.43 0 1] less that along b is made of +0.133 from spin–orbit coupling in second variation with smearing, +0.045 from removing the smearing and +0.007 from the dipolar fields between the atoms (without a sample's shape). Half the change in each element's spin–orbit energy is V +0.060, Ni −0.102, Pt −0.061. That splits what two elements cause together equally between them, and would add up to the first part if second order were exact. Here the shares add up to −0.103, which is far from it, so they are at best a rough guide to which element causes the anisotropy.", "Orbital moments are means over a site's atoms, projected on orthogonalised (Löwdin) atomic orbitals, in second variation, and positive where parallel to the atom's spin.", "The anisotropy field 2|K|/M would be 10.1 T and the hardness 6.03, but no field, magnetic hardness or energy product is given as a value where μ₀M is under 0.2 T.", "The dipolar part is summed over the spin density of the run without spin–orbit coupling. It leaves out each atom's field on itself, taking an atom to be all the points that lie nearest to it.", "In its projected form, r²SCAN sees the spin density only along the direction that is being tested, so a tilt of the spins away from that direction has no exchange field. Symmetry lets the spins cant when they lie along some of these directions. The projected form leaves out the energy of that canting, which can exceed the whole anisotropy, and reverse its sign.", "By the DFT code's own check, second variation's spin–orbit part may be off even in sign, through terms of higher order in the coupling or too coarse a k-mesh.", "The finest k-mesh has 7,290 points. The directions' energies are summed on it by tetrahedra, which have no smearing but converge more slowly with the k-mesh. The density, the spin and orbital moments and the elements' shares have a Gaussian smearing of 0.1 eV. The PAW data and the cutoff, of 627 eV, are the defaults of the DFT code."]}, "run_times": {"this_property": ["r²SCAN single point (11 atoms, 270 k-points, spin-polarised): 81 s on 8 vCPUs (Intel Xeon).", "NumPy and SciPy, dipolar sum over the spin density: 6 s on 8 vCPUs (Intel Xeon).", "r²SCAN single point with force-theorem magnetic anisotropy, continued from the converged state, 2 runs (11 atoms, 270 k-points, spin-polarised): 8.7 min (2,160-point k-mesh for the non-self-consistent bands) and 24 min (7,290-point k-mesh for the non-self-consistent bands) on 8 vCPUs (Intel Xeon).", "Together these used 4.5 vCPU-hours."]}}